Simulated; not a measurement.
{"material": "amorphous SiO₂/largely crystalline HfO₂ with an oxide layer of 75% Ho and 25% Gd", "family": "dipole layers between amorphous silica and largely crystalline hafnia", "design": {"dopant": "Ho", "codopant": "Gd", "share": 25}, "added_cations_1e14_per_cm2": {"Gd": 1.81, "Ho": 5.44}, "method": "Learned potentials made this structure. NEP89 quenched the two films, and PET-MAD relaxed them, and then, with every mass set to 25 u, melted the middle of the stack at 5000 K, held it at 3200 K for 4.5 ps, cooled it to 1400 K in 9 ps and then to 100 K, and relaxed it. r²SCAN in VASP at 420 eV (PAW, Γ point, dipole correction) then relaxed it for up to 12 steps, towards 0.12 eV/Å. Atoms tagged 0 stayed where the potentials put them, and those tagged 2 moved as one body. A threshold shift is the vacuum step of a blank, which is the same stack with a layer of HfO₂, less this stack's. The learned potential is poor for open 4f shells, so it melted Y in place of Gd, and only the DFT relaxation tells the two apart. There Gd is trivalent, with its 4f electrons held in the core, so their levels are left out of the gap. The learned potential is poor for open 4f shells, so it melted Y in place of Ho, and only the DFT relaxation tells the two apart. There Ho is trivalent, with its 4f electrons held in the core, so their levels are left out of the gap. Our DFT code has no PAW file of Eu, Gd or Yb with 4f in the core, so VASP calculated these cells. The undoped ones are our DFT code's.", "check_against_measurements": "This method missed its check: for six elements, differences between mean shifts were 0.32 V off, where 0.25 was allowed and predicting no change gives 0.44. That supports a large change's direction, and not its size. The other quantities are unchecked. Measured with Gd alone, in other stacks: about −0.35 V from a cap of unknown dose, though +0.11 V without the gate's silicon overlayer (Caraveo-Frescas et al., Applied Physics Letters, 2012). No measured shift was compared for Ho.", "limits": "There is no silicon channel, gate metal or fixed charge, and the layer was put at the interface by hand. The potentials have no explicit long-range electrostatics. PET-MAD's energies favour large dipoles more than r²SCAN's do, so it probably exaggerates differences between layers. The slab's free faces can set its gap. The melt's height is fixed by an assumed volume for each oxide, which the added thickness mostly repeats.", "note": "This is one small glass. Its step scatters from glass to glass by 0.6 to 1.2 V, depending on the layer, so only the mean of many is a prediction. A state's shares are of its weight inside VASP's PAW spheres, and another division would give other shares.", "caution": "Some of these results are doubtful; see the notes after them.", "zero_of_the_shifts": "The blank only adds HfO₂ to HfO₂, which should shift nothing, yet its vacuum step lies 0.26 ± 0.05 V from that of the stack with no layer, for an unknown cause. So the zero of these shifts is unsure by about that much, and those from the blank were mostly more negative than the measured ones. This layer's mean shift is negative from the blank and positive from the stack with no layer, so the calculation doesn't show which way it moves a threshold.", "threshold_shift_of_all_cells_V": {"mean": -0.245, "standard_error": 0.076, "cells": 127, "mean_from_the_stack_with_no_layer": 0.015}, "r2SCAN": {"vacuum_step_hafnia_less_silica_eV": -0.156, "slab_gap_eV": 3.392, "highest_filled_state_shares": {"O": 0.95, "Si": 0.0, "Hf": 0.05, "Ho": 0.0, "Gd": 0.0}, "lowest_empty_state_shares": {"O": 0.24, "Si": 0.03, "Hf": 0.05, "Ho": 0.58, "Gd": 0.1}, "threshold_shift_V": -1.134, "largest_force_left_eV_per_angstrom": 0.147, "dopants": {"Gd": {"effective_coordination_number": 4.86, "oxygen_bond_angstrom": 2.25, "share_of_its_oxygens_on_Si": 0.2, "share_of_its_oxygens_on_Hf": 0.8}, "Ho": {"effective_coordination_number": 5.09, "oxygen_bond_angstrom": 2.239, "share_of_its_oxygens_on_Si": 0.46, "share_of_its_oxygens_on_Hf": 0.54}}, "Si_O_Si_bridges": 44, "oxygens_on_one_Si": 9, "O_O_bonds": 0}, "structure_from_the_learned_potentials": {"cell_angstrom": [10.5, 10.5, 29.0], "elements": "O Si O Si O O O Si Si Si Si O O O O O O O Si O O O O O O O O Si Si O O O Si Si Si Si O O O O O Si O Si Si O O Si O O O Si Si Si O O Si O O O O O O O O O O Si Si O O Si O O O Hf Hf O O O O Hf Hf O O Hf O O O Hf Hf O Hf O O O O O O Hf Hf Hf O Hf Hf O O O O O O O O O Hf Hf Hf O O O O Hf Hf O O O Hf O O Hf O Hf Hf O Hf O O O O Hf O O O O Ho Ho O Ho O O Ho O O O Gd O Ho Gd O Ho O O O O", "tags": "00011100100010000111001100100010110000110000111000011111110011111011111012211122112222122111112111222211121111111112222122222211112121212212222211111111111111111111", "positions_angstrom": [[5.39, 8.342, 5.755], [2.246, 3.444, 5.838], [2.34, 6.485, 7.822], [2.509, 9.217, 11.354], [8.919, 5.126, 10.479], [5.998, 9.629, 12.718], [1.194, 2.421, 5.121], [0.856, 8.887, 6.337], [7.73, 3.769, 9.879], [4.861, 2.137, 6.453], [2.404, 6.354, 6.193], [0.125, 1.775, 7.446], [9.782, 9.155, 10.202], [1.341, 10.381, 5.899], [5.27, 7.155, 8.07], [6.27, 3.005, 6.465], [5.158, 4.375, 8.313], [4.005, 2.734, 10.414], [2.676, 1.898, 10.881], [6.177, 7.171, 12.636], [3.773, 2.955, 5.546], [7.704, 4.504, 8.349], [9.059, 8.31, 12.668], [2.508, 4.873, 13.816], [3.962, 6.274, 5.825], [1.108, 8.76, 7.934], [2.37, 8.302, 10.023], [6.443, 4.4, 7.318], [5.823, 9.786, 6.368], [7.312, 9.922, 5.779], [7.661, 0.131, 10.32], [1.628, 7.661, 5.598], [7.496, 4.931, 15.074], [6.558, 3.346, 12.584], [0.986, 2.712, 8.426], [5.941, 8.342, 8.926], [6.418, 5.698, 6.326], [5.719, 9.681, 7.997], [2.994, 0.295, 11.198], [1.065, 9.238, 12.18], [4.353, 1.982, 8.004], [0.433, 1.247, 5.942], [5.031, 0.62, 5.895], [8.786, 10.09, 6.332], [9.956, 9.377, 11.819], [5.293, 8.399, 10.385], [3.641, 8.511, 12.309], [1.553, 7.498, 8.836], [9.752, 8.802, 6.069], [9.444, 0.815, 5.48], [1.853, 4.984, 5.503], [1.467, 3.943, 12.988], [0.048, 5.054, 10.215], [5.263, 8.383, 12.004], [9.467, 0.43, 12.117], [2.159, 2.617, 12.221], [8.302, 1.263, 11.291], [6.506, 2.611, 9.543], [0.121, 3.906, 9.073], [8.699, 10.322, 7.947], [7.558, 8.234, 9.159], [6.784, 4.32, 11.253], [5.192, 3.011, 13.284], [0.51, 6.509, 9.62], [1.614, 1.87, 9.657], [2.088, 3.343, 7.437], [0.765, 4.774, 11.652], [8.451, 9.587, 9.355], [4.98, 2.946, 9.132], [8.776, 2.588, 10.48], [7.22, 1.828, 12.394], [5.295, 6.881, 6.468], [5.77, 9.533, 18.213], [7.665, 0.628, 23.875], [7.336, 9.378, 22.062], [4.608, 5.851, 19.69], [7.251, 0.651, 18.659], [8.636, 7.641, 19.982], [10.105, 0.633, 23.824], [4.808, 9.384, 21.866], [5.962, 5.988, 18.264], [1.922, 4.115, 18.489], [0.974, 4.128, 22.35], [2.414, 4.127, 23.877], [4.855, 7.633, 23.824], [8.81, 5.878, 23.45], [8.684, 4.174, 19.737], [7.664, 4.128, 23.879], [2.087, 2.378, 22.063], [9.754, 2.4, 19.754], [7.21, 7.658, 18.375], [0.581, 2.429, 18.225], [4.989, 9.225, 16.319], [5.928, 0.612, 20.256], [2.414, 0.627, 23.877], [1.162, 0.696, 16.297], [8.357, 9.455, 18.215], [0.686, 0.688, 20.135], [7.337, 2.379, 22.063], [3.559, 5.877, 23.452], [3.56, 9.376, 23.45], [6.224, 4.13, 22.352], [1.208, 7.484, 16.314], [9.721, 5.927, 19.798], [9.784, 9.382, 19.766], [2.086, 9.378, 22.062], [3.137, 9.378, 17.544], [5.955, 7.711, 20.173], [3.826, 10.432, 15.057], [0.699, 4.1, 20.208], [0.305, 3.358, 13.951], [3.39, 0.526, 19.768], [3.086, 2.418, 18.153], [0.643, 5.915, 18.371], [4.541, 2.404, 19.689], [0.973, 0.628, 22.351], [8.81, 2.379, 23.452], [10.105, 4.133, 23.821], [10.059, 2.385, 21.866], [5.899, 4.108, 20.162], [7.665, 7.628, 23.876], [0.974, 7.628, 22.349], [8.81, 9.378, 23.451], [2.414, 7.627, 23.875], [10.058, 9.387, 21.865], [10.058, 5.887, 21.865], [4.529, 9.378, 19.816], [1.207, 4.281, 16.477], [8.638, 0.65, 20.135], [1.855, 7.62, 18.382], [2.087, 5.877, 22.062], [1.84, 0.709, 18.349], [6.224, 7.628, 22.351], [3.418, 7.664, 19.71], [6.223, 0.628, 22.35], [8.607, 6.205, 17.882], [7.337, 5.877, 22.064], [10.105, 7.633, 23.821], [3.418, 4.188, 19.917], [3.559, 2.377, 23.452], [4.809, 2.384, 21.868], [4.854, 4.132, 23.823], [4.855, 0.63, 23.823], [4.808, 5.887, 21.867], [7.181, 4.083, 18.115], [3.711, 5.61, 15.576], [0.704, 7.637, 20.202], [8.06, 6.119, 12.268], [3.202, 5.778, 17.86], [6.0, 4.93, 15.631], [7.349, 8.552, 14.341], [5.894, 2.221, 18.21], [0.724, 9.357, 18.336], [8.285, 6.343, 14.601], [2.012, 9.36, 15.53], [3.978, 7.725, 15.463], [0.003, 2.568, 15.966], [10.215, 5.912, 16.326], [6.664, 7.967, 16.326], [5.231, 0.861, 13.785], [8.57, 4.146, 16.029], [8.515, 2.111, 18.025], [6.446, 10.342, 15.272], [7.562, 4.239, 13.547]]}, "structure_after_r2SCAN": {"cell_angstrom": [10.5, 10.5, 29.0], "elements": "O Si O Si O O O Si Si Si Si O O O O O O O Si O O O O O O O O Si Si O O O Si Si Si Si O O O O O Si O Si Si O O Si O O O Si Si Si O O Si O O O O O O O O O O Si Si O O Si O O O Hf Hf O O O O Hf Hf O O Hf O O O Hf Hf O Hf O O O O O O Hf Hf Hf O Hf Hf O O O O O O O O O Hf Hf Hf O O O O Hf Hf O O O Hf O O Hf O Hf Hf O Hf O O O O Hf O O O O Ho Ho O Ho O O Ho O O O Gd O Ho Gd O Ho O O O O", "tags": "00011100100010000111001100100010110000110000111000011111110011111011111012211122112222122111112111222211121111111112222122222211112121212212222211111111111111111111", "positions_angstrom": [[5.39, 8.342, 5.755], [2.246, 3.444, 5.838], [2.34, 6.485, 7.822], [2.449, 9.27, 11.346], [8.906, 5.16, 10.463], [5.878, 9.789, 12.574], [1.194, 2.421, 5.121], [0.856, 8.887, 6.337], [7.725, 3.808, 9.858], [4.861, 2.137, 6.453], [2.404, 6.354, 6.193], [0.125, 1.775, 7.446], [9.797, 9.273, 10.191], [1.341, 10.381, 5.899], [5.27, 7.155, 8.07], [6.27, 3.005, 6.465], [5.158, 4.375, 8.313], [3.984, 2.742, 10.395], [2.645, 1.93, 10.872], [6.101, 7.312, 12.551], [3.773, 2.955, 5.546], [7.704, 4.504, 8.349], [9.0, 8.402, 12.594], [2.418, 4.948, 13.708], [3.962, 6.274, 5.825], [1.108, 8.76, 7.934], [2.295, 8.316, 10.048], [6.443, 4.4, 7.318], [5.823, 9.786, 6.368], [7.312, 9.922, 5.779], [7.634, 0.188, 10.32], [1.628, 7.661, 5.598], [7.31, 5.162, 14.843], [6.454, 3.513, 12.433], [0.986, 2.712, 8.426], [5.941, 8.342, 8.926], [6.418, 5.698, 6.326], [5.719, 9.681, 7.997], [2.965, 0.329, 11.186], [1.018, 9.353, 12.212], [4.353, 1.982, 8.004], [0.433, 1.247, 5.942], [5.031, 0.62, 5.895], [8.786, 10.09, 6.332], [9.913, 9.485, 11.808], [5.191, 8.454, 10.322], [3.563, 8.545, 12.278], [1.553, 7.498, 8.836], [9.752, 8.802, 6.069], [9.444, 0.815, 5.48], [1.853, 4.984, 5.503], [1.392, 4.024, 12.878], [0.023, 5.097, 10.158], [5.166, 8.492, 11.937], [9.394, 0.52, 12.139], [2.112, 2.658, 12.192], [8.248, 1.353, 11.281], [6.508, 2.603, 9.529], [0.121, 3.906, 9.073], [8.699, 10.322, 7.947], [7.55, 8.261, 9.232], [6.693, 4.444, 11.079], [5.079, 3.203, 13.108], [0.431, 6.55, 9.528], [1.605, 1.857, 9.638], [2.088, 3.343, 7.437], [0.853, 4.868, 11.513], [8.436, 9.642, 9.372], [4.982, 2.944, 9.136], [8.774, 2.636, 10.448], [7.15, 1.988, 12.323], [5.295, 6.881, 6.468], [5.464, 9.756, 17.807], [7.293, 0.902, 23.403], [6.965, 9.652, 21.59], [4.254, 6.107, 19.252], [6.922, 0.898, 18.184], [8.296, 7.909, 19.566], [9.734, 0.907, 23.352], [4.436, 9.659, 21.394], [5.637, 6.247, 17.857], [1.598, 4.358, 18.089], [0.603, 4.402, 21.878], [2.042, 4.401, 23.405], [4.484, 7.907, 23.352], [8.439, 6.152, 22.978], [8.368, 4.43, 19.27], [7.293, 4.402, 23.407], [1.716, 2.652, 21.591], [9.404, 2.645, 19.314], [6.888, 7.9, 18.012], [0.284, 2.654, 17.841], [4.658, 9.43, 15.96], [5.581, 0.881, 19.78], [2.043, 0.901, 23.405], [0.857, 0.941, 15.898], [8.038, 9.695, 17.756], [0.33, 0.942, 19.701], [6.965, 2.654, 21.591], [3.188, 6.152, 22.98], [3.188, 9.651, 22.978], [5.853, 4.404, 21.88], [0.877, 7.823, 15.927], [9.392, 6.189, 19.343], [9.439, 9.652, 19.32], [1.715, 9.652, 21.59], [2.833, 9.642, 17.132], [5.606, 7.979, 19.736], [3.604, 10.639, 14.669], [0.346, 4.366, 19.757], [0.101, 3.5, 13.681], [3.054, 0.786, 19.326], [2.775, 2.677, 17.722], [0.376, 6.191, 17.975], [4.218, 2.657, 19.236], [0.602, 0.902, 21.879], [8.439, 2.653, 22.98], [9.734, 4.408, 23.349], [9.688, 2.66, 21.394], [5.558, 4.36, 19.695], [7.294, 7.902, 23.404], [0.603, 7.903, 21.877], [8.438, 9.652, 22.979], [2.043, 7.901, 23.403], [9.687, 9.662, 21.393], [9.687, 6.161, 21.393], [4.19, 9.645, 19.375], [0.871, 4.471, 16.136], [8.279, 0.905, 19.668], [1.522, 7.925, 17.959], [1.715, 6.151, 21.59], [1.523, 0.961, 17.942], [5.853, 7.902, 21.879], [3.091, 7.928, 19.248], [5.852, 0.902, 21.878], [8.301, 6.486, 17.48], [6.966, 6.152, 21.592], [9.734, 7.908, 23.349], [3.088, 4.439, 19.497], [3.188, 2.652, 22.98], [4.438, 2.658, 21.396], [4.483, 4.406, 23.351], [4.484, 0.904, 23.351], [4.437, 6.161, 21.395], [6.839, 4.334, 17.74], [3.62, 5.821, 15.332], [0.348, 7.925, 19.743], [7.96, 6.317, 12.122], [2.906, 5.996, 17.454], [5.819, 5.134, 15.386], [7.213, 8.809, 14.196], [5.576, 2.479, 17.759], [0.409, 9.643, 17.922], [8.095, 6.567, 14.379], [1.695, 9.637, 15.02], [3.672, 7.923, 15.139], [-0.36, 2.773, 15.688], [9.99, 6.15, 15.935], [6.323, 8.15, 15.955], [5.094, 1.067, 13.577], [8.353, 4.346, 15.764], [8.212, 2.336, 17.568], [6.241, 10.603, 15.079], [7.433, 4.469, 13.336]]}, "notes_on_the_results": {"known_limit": "Where our DFT code holds a lanthanide's 4f shell in the core, it uses pslibrary's PAW files with an added f projector. That projector was set by agreement with VASP, so a repeat in VASP isn't wholly independent. "}, "run_times": ["melt and quench of 2 cells with the learned potential PET-MAD, 64 runs (164 atoms): 2,476 to 5,236 s each on 4 vCPUs (AMD EPYC, Intel Xeon).", "r²SCAN relaxation in VASP, 128 runs (164 atoms): 1,748 to 6,874 s each on 16 vCPUs (AMD EPYC, Intel Xeon).", "HSE06 single point in VASP, 4 runs (164 atoms): 1,313 to 2,103 s each on 16 vCPUs (AMD EPYC, Intel Xeon)."]}